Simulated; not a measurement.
{"material": "TaN on Ge(001)", "family": "metallic compounds on silicon and germanium", "design": {"semiconductor": "Ge", "face": "(001)", "contact": "TaN"}, "name": "TaN on Ge(001)", "semiconductor": "Ge", "semiconductor_face": "(001)", "contact": "TaN", "contact_structure": "rock salt", "contact_space_group": "Fm-3m", "spin": "none, so any magnetic order is left out", "terminating_element": null, "segregated_element": null, "method": "Periodic cells of alternating semiconductor and contact, each with two interfaces and its own orientation of the contact, which takes the strain. The learned potential PET-MAD chose each cell's endings and arrangement. Our DFT code then relaxed all but the semiconductor's middle in r²SCAN (PAW, 480 eV). A barrier joins r²SCAN's Fermi level to the bulk's HSE06 band edges through the electrostatic potential in that middle, with spin–orbit coupling in the valence edge. It and the interface energy are means of the cell's two interfaces. The interface energy is against the bulk semiconductor and a bulk supercell of the strained contact that is free to distort, at the chemical potentials given, which are in the middle of any range that is left free, and against the pure element for any added atoms. That supercell has the area in which the cell was searched, and is at least 8 Å thick. The interface energy with no reservoir has each cell at the potentials that favour it least, of those that the two crystals allow. A relaxation has settled once its forces are under 0.12 eV/Å and the next step promises under 0.03 eV, or once they are under 0.35 eV/Å and two steps have gained under 0.03 eV.", "check_against_measurements": {"summary": "This method failed its comparison with measurements on such contacts. Against published barriers of 12 compound contacts on Si and Ge, half of them sputtered nitrides and most with one reading, it was 0.30 eV off (root mean square). The difference between two contacts was 0.36 eV off, which is worse than the 0.26 eV of predicting none, and had the right sign in only 7 of 18 pairs that differ by 0.2 eV or more. Three of the nitrides, including the worst miss, had an amorphous layer at the interface, which the calculation lacks, but it fails without them too. SiGe and interface energies are unchecked. So these values are this method's, and aren't known to be a real contact's.", "properties": {}}, "known_limit": "In the comparison with measurements, six of the seven contacts on Ge whose electron barriers were calculated under 0.35 eV measure 0.49 to 0.60 eV. So a low calculated electron barrier on Ge, or a high one for holes, is probably not a real contact's.", "notes": ["every interface is clean and at 0 K; the search lets the outer 3 to 4 Å of each crystal mix, which for a reactive metal can take up most or all of the contact, as that may be only 11 Å thick", "the search is short and can miss the lowest arrangement, and the barriers have no image lowering or band bending", "the k-mesh is shifted to leave out the zone's centre, so states at a band's very edge aren't sampled; a negative barrier means that the Fermi level lies in the band, and its size is rough", "VASP supplied the band edges' small steps from the k-mesh to the true extrema, and the spin–orbit shift"], "caution": "Some of these results are doubtful; see the notes after them.", "electron_barrier_eV": 0.62, "hole_barrier_eV": 0.03, "hse06_band_gap_eV": 0.65, "interface_energy_J_per_m2": 0.88, "interface_energy_with_no_reservoir_J_per_m2": 1.58, "values_are": "means over the cells", "cells_without_a_result": 0, "barrier_standard_error_eV": 0.09, "barrier_standard_error_is": "from these cells' scatter", "chemical_potentials_against_the_elements_eV": {"Ge": 0.0, "Ta": -0.96, "N": -0.96}, "cells": [{"contact_face": "(111)", "contact_strains_percent": [5.4, 1.4], "area_angstrom2": 80.5, "formula": "Ge88N54Ta45", "electron_barrier_eV": 0.68, "hole_barrier_eV": -0.03, "interface_energy_J_per_m2": 0.62, "rough_electron_barriers_at_the_semiconductors_upper_and_lower_faces_from_the_field_in_its_middle_eV": [0.73, 0.63], "k_mesh": [6, 2, 1], "largest_force_eV_per_angstrom": 0.092, "relaxation_settled": true, "thickest_mixed_layer_angstrom": 0.0, "contact_atoms": 99, "contact_atoms_over_3.6_angstrom_from_the_semiconductors": 72, "structure_from_the_learned_potential": {"lattice_angstrom": [[4.013, 4.013, 0.0], [-12.04, 8.027, 0.0], [4.308, -5.26, 39.518]], "species": ["N", "N", "N", "N", "N", "N", "N", "N", "N", "Ta", "Ta", "Ta", "Ta", "Ta", "Ta", "Ta", "Ta", "N", "N", "N", "N", "N", "N", "N", "N", "N", "Ta", "Ge", "Ge", "Ge", "Ge", "Ge", "Ge", "Ge", "Ge", "Ge", "Ge", "Ge", "Ge", "Ge", "Ge", "Ge", "Ge", "Ge", "Ge", "Ge", "Ge", "Ge", "Ge", "Ge", "Ge", "Ge", "Ge", "Ge", "Ge", "Ge", "Ge", "Ge", "Ge", "Ge", "Ge", "Ge", "Ge", "Ge", "Ge", "Ge", "Ge", "Ge", "Ge", "Ge", "Ge", "Ge", "Ge", "Ge", "Ge", "Ge", "Ge", "Ge", "Ge", "Ge", "Ge", "Ge", "Ge", "Ge", "Ge", "Ge", "Ge", "Ge", "Ge", "Ge", "Ge", "Ge", "Ge", "Ge", "Ge", "Ge", "Ge", "Ge", "Ge", "Ge", "Ge", "Ge", "Ge", "Ge", "Ge", "Ge", "Ge", "Ge", "Ge", "Ge", "Ge", "Ge", "Ge", "Ge", "Ge", "N", "N", "N", "N", "N", "N", "N", "N", "N", "Ta", "Ta", "Ta", "Ta", "Ta", "Ta", "Ta", "Ta", "Ta", "N", "N", "N", "N", "N", "N", "N", "N", "N", "Ta", "Ta", "Ta", "Ta", "Ta", "Ta", "Ta", "Ta", "Ta", "N", "N", "N", "N", "N", "N", "N", "N", "N", "Ta", "Ta", "Ta", "Ta", "Ta", "Ta", "Ta", "Ta", "Ta", "N", "N", "N", "N", "N", "N", "N", "N", "N", "Ta", "Ta", "Ta", "Ta", "Ta", "Ta", "Ta", "Ta", "Ta"], "cartesian_positions_angstrom": [[-3.448, 4.63, -16.848], [-1.2, 2.519, -16.77], [-8.693, 6.196, -16.855], [-5.66, 6.87, -16.823], [-2.396, 7.899, -16.893], [-10.885, 8.321, -16.915], [-7.903, 9.093, -16.807], [-0.254, 5.719, -16.858], [2.039, 3.347, -16.903], [1.517, 5.17, -15.66], [-6.028, 8.721, -15.689], [-7.008, 5.555, -15.592], [0.638, 2.113, -15.6], [-1.684, 4.231, -15.572], [-4.743, 3.364, -15.413], [-9.27, 7.79, -15.428], [-8.315, 10.859, -15.556], [-2.966, 2.943, -14.652], [-6.525, 10.541, -14.651], [-9.622, 9.635, -14.663], [-5.233, 5.111, -14.537], [-1.989, 6.035, -14.512], [-7.437, 7.469, -14.523], [-0.663, 0.66, -14.587], [0.211, 3.897, -14.494], [-4.279, 8.245, -14.484], [-3.828, 6.311, -13.949], [-7.266, 8.017, -12.682], [3.136, 4.337, -12.703], [0.562, 4.282, -12.63], [-4.749, 8.233, -12.51], [-8.061, 10.178, -11.585], [-3.933, 5.307, -11.471], [0.017, 6.485, -11.349], [-0.06, 2.224, -11.332], [-7.997, 6.14, -11.257], [-10.016, 10.003, -10.03], [-1.998, 5.947, -9.996], [-5.908, 5.866, -9.994], [-6.093, 10.171, -9.986], [-2.044, 2.124, -9.874], [-5.994, 8.015, -8.652], [2.025, 4.018, -8.582], [-2.052, 7.942, -8.519], [-10.045, 8.079, -8.497], [-1.965, 4.063, -8.431], [-7.987, 8.019, -7.154], [-4.05, 8.031, -7.118], [3.996, 4.028, -7.101], [-4.032, 4.012, -7.098], [0.056, 4.021, -7.082], [0.002, 2.012, -5.671], [-8.026, 6.027, -5.692], [-8.018, 10.025, -5.699], [0.012, 6.028, -5.67], [-4.031, 6.025, -5.684], [-6.02, 10.033, -4.257], [-2.007, 6.02, -4.257], [-6.02, 6.02, -4.257], [2.007, 2.007, -4.257], [-2.007, 2.007, -4.257], [-10.033, 8.027, -2.838], [-2.007, 8.027, -2.838], [-6.02, 8.027, -2.838], [2.007, 4.013, -2.838], [-2.007, 4.013, -2.838], [-4.013, 8.027, -1.419], [0.0, 4.013, -1.419], [-4.013, 4.013, -1.419], [-8.027, 8.027, -1.419], [4.013, 4.013, -1.419], [-8.027, 6.02, 0.0], [0.0, 6.02, 0.0], [-4.013, 6.02, 0.0], [-8.027, 10.033, 0.0], [0.0, 2.007, 0.0], [-2.007, 6.02, 1.419], [2.007, 2.007, 1.419], [-2.007, 2.007, 1.419], [-6.02, 6.02, 1.419], [-6.02, 10.033, 1.419], [-2.007, 8.027, 2.838], [2.007, 4.013, 2.838], [-2.007, 4.013, 2.838], [-6.02, 8.027, 2.838], [-10.033, 8.027, 2.838], [0.0, 4.013, 4.257], [-8.027, 8.027, 4.257], [4.013, 4.013, 4.257], [-4.013, 4.013, 4.257], [-4.013, 8.027, 4.257], [-0.023, 6.023, 5.688], [-8.06, 10.033, 5.69], [0.023, 2.001, 5.693], [-3.988, 6.021, 5.685], [-8.036, 6.02, 5.669], [-6.01, 6.095, 7.058], [-6.044, 9.96, 7.073], [-2.01, 2.002, 7.075], [-2.005, 6.023, 7.166], [-10.04, 10.024, 7.182], [-6.113, 4.133, 8.477], [-9.955, 7.9, 8.513], [-1.981, 3.94, 8.574], [1.962, 4.085, 8.586], [-6.031, 8.02, 8.612], [-7.987, 11.925, 9.88], [-4.079, 4.118, 9.854], [-4.018, 8.46, 10.04], [-8.03, 7.569, 10.081], [-0.021, 4.015, 10.138], [-3.455, 6.174, 11.132], [0.847, 1.822, 11.2], [-8.617, 9.87, 11.169], [-0.876, 6.218, 11.201], [-3.806, 5.857, 13.011], [0.606, 1.386, 13.059], [-8.259, 10.23, 13.052], [-0.643, 6.655, 13.058], [-5.951, 8.081, 13.103], [-6.914, 4.945, 13.188], [1.563, 4.458, 13.173], [-1.555, 3.549, 13.172], [-9.117, 7.105, 13.156], [-7.227, 6.829, 13.816], [-4.128, 7.679, 14.092], [0.225, 3.173, 14.172], [-2.818, 2.27, 13.922], [-6.377, 9.907, 13.977], [3.34, 4.039, 14.001], [-5.077, 4.536, 14.089], [-9.63, 8.894, 14.238], [-2.037, 5.322, 14.192], [-2.365, 7.194, 15.293], [2.067, 2.763, 15.356], [-5.772, 6.24, 15.404], [-7.759, 8.383, 15.285], [-4.844, 9.295, 15.476], [-0.16, 4.992, 15.338], [-1.221, 1.732, 15.408], [-3.401, 3.879, 15.372], [-11.044, 7.451, 15.356], [-8.364, 10.093, 16.601], [-9.202, 7.239, 16.538], [1.45, 4.384, 16.662], [0.707, 1.333, 16.44], [-0.8, 6.588, 16.611], [-1.547, 3.65, 16.513], [-7.002, 4.76, 16.616], [-3.764, 5.827, 16.404], [-6.193, 7.991, 16.685], [-6.508, 9.951, 17.779], [-7.564, 6.515, 17.855], [3.402, 4.014, 17.698], [-9.799, 8.854, 17.93], [-2.898, 2.318, 17.769], [0.055, 2.902, 17.833], [-5.036, 4.48, 17.669], [-2.214, 5.263, 17.882], [-4.398, 7.454, 17.838], [1.958, 2.746, 18.966], [-11.124, 7.516, 19.178], [-0.25, 4.844, 18.882], [-1.279, 1.593, 19.103], [-2.492, 7.19, 18.924], [-3.517, 3.938, 19.149], [-4.941, 9.225, 19.103], [-5.717, 6.02, 19.023], [-7.851, 8.467, 18.915], [-8.47, 10.071, 20.296], [-9.178, 7.161, 20.196], [1.28, 4.325, 20.336], [0.605, 1.431, 20.234], [-0.898, 6.447, 20.237], [-1.562, 3.516, 20.143], [-7.105, 4.85, 20.278], [-3.848, 5.909, 20.212], [-6.272, 7.762, 20.262], [-0.03, 3.0, 21.636], [3.223, 3.989, 21.454], [-2.215, 5.145, 21.506], [-3.008, 2.242, 21.396], [-4.434, 7.607, 21.521], [-5.196, 4.368, 21.351], [-6.542, 9.741, 21.393], [-7.592, 6.577, 21.626], [-9.856, 8.741, 21.567]]}, "structure_relaxed_in_r2scan": {"lattice_angstrom": [[4.013, 4.013, 0.0], [-12.04, 8.027, 0.0], [4.27, -5.381, 39.445]], "species": ["N", "N", "N", "N", "N", "N", "N", "N", "N", "Ta", "Ta", "Ta", "Ta", "Ta", "Ta", "Ta", "Ta", "N", "N", "N", "N", "N", "N", "N", "N", "N", "Ta", "Ge", "Ge", "Ge", "Ge", "Ge", "Ge", "Ge", "Ge", "Ge", "Ge", "Ge", "Ge", "Ge", "Ge", "Ge", "Ge", "Ge", "Ge", "Ge", "Ge", "Ge", "Ge", "Ge", "Ge", "Ge", "Ge", "Ge", "Ge", "Ge", "Ge", "Ge", "Ge", "Ge", "Ge", "Ge", "Ge", "Ge", "Ge", "Ge", "Ge", "Ge", "Ge", "Ge", "Ge", "Ge", "Ge", "Ge", "Ge", "Ge", "Ge", "Ge", "Ge", "Ge", "Ge", "Ge", "Ge", "Ge", "Ge", "Ge", "Ge", "Ge", "Ge", "Ge", "Ge", "Ge", "Ge", "Ge", "Ge", "Ge", "Ge", "Ge", "Ge", "Ge", "Ge", "Ge", "Ge", "Ge", "Ge", "Ge", "Ge", "Ge", "Ge", "Ge", "Ge", "Ge", "Ge", "Ge", "Ge", "N", "N", "N", "N", "N", "N", "N", "N", "N", "Ta", "Ta", "Ta", "Ta", "Ta", "Ta", "Ta", "Ta", "Ta", "N", "N", "N", "N", "N", "N", "N", "N", "N", "Ta", "Ta", "Ta", "Ta", "Ta", "Ta", "Ta", "Ta", "Ta", "N", "N", "N", "N", "N", "N", "N", "N", "N", "Ta", "Ta", "Ta", "Ta", "Ta", "Ta", "Ta", "Ta", "Ta", "N", "N", "N", "N", "N", "N", "N", "N", "N", "Ta", "Ta", "Ta", "Ta", "Ta", "Ta", "Ta", "Ta", "Ta"], "cartesian_positions_angstrom": [[-3.359, 4.676, -16.783], [-1.279, 2.695, -16.758], [-8.579, 6.281, -16.824], [-5.702, 6.994, -16.849], [-2.395, 7.996, -16.841], [-10.875, 8.339, -16.827], [-7.846, 9.271, -16.77], [-0.33, 5.713, -16.806], [2.153, 3.275, -16.722], [1.532, 5.178, -15.652], [-5.939, 8.792, -15.645], [-7.147, 5.57, -15.441], [0.567, 2.109, -15.555], [-1.725, 4.145, -15.341], [-4.828, 3.344, -15.435], [-9.331, 7.67, -15.383], [-8.46, 10.782, -15.272], [-3.035, 3.012, -14.517], [-6.589, 10.533, -14.519], [-9.673, 9.551, -14.497], [-5.274, 5.102, -14.516], [-2.031, 6.05, -14.492], [-7.435, 7.47, -14.477], [-0.688, 0.662, -14.494], [0.173, 3.928, -14.422], [-4.286, 8.228, -14.385], [-3.878, 6.265, -13.878], [-7.263, 8.02, -12.647], [3.137, 4.379, -12.587], [0.582, 4.315, -12.553], [-4.757, 8.211, -12.43], [-8.069, 10.174, -11.552], [-3.946, 5.214, -11.436], [0.008, 6.485, -11.274], [-0.056, 2.264, -11.259], [-8.007, 6.144, -11.232], [-10.007, 10.011, -9.979], [-2.026, 5.928, -9.969], [-5.916, 5.856, -9.968], [-6.103, 10.163, -9.956], [-2.048, 2.117, -9.808], [-5.995, 8.009, -8.638], [2.03, 4.014, -8.547], [-2.067, 7.933, -8.496], [-10.05, 8.07, -8.472], [-1.975, 4.061, -8.389], [-7.991, 8.012, -7.147], [-4.058, 8.034, -7.101], [4.001, 4.031, -7.078], [-4.046, 4.006, -7.081], [0.052, 4.018, -7.06], [0.001, 2.011, -5.658], [-8.028, 6.027, -5.684], [-8.016, 10.021, -5.695], [0.012, 6.026, -5.659], [-4.037, 6.023, -5.679], [-6.02, 10.033, -4.257], [-2.007, 6.02, -4.257], [-6.02, 6.02, -4.257], [2.007, 2.007, -4.257], [-2.007, 2.007, -4.257], [-10.033, 8.027, -2.838], [-2.007, 8.027, -2.838], [-6.02, 8.027, -2.838], [2.007, 4.013, -2.838], [-2.007, 4.013, -2.838], [-4.013, 8.027, -1.419], [0.0, 4.013, -1.419], [-4.013, 4.013, -1.419], [-8.027, 8.027, -1.419], [4.013, 4.013, -1.419], [-8.027, 6.02, 0.0], [0.0, 6.02, 0.0], [-4.013, 6.02, 0.0], [-8.027, 10.033, 0.0], [0.0, 2.007, 0.0], [-2.007, 6.02, 1.419], [2.007, 2.007, 1.419], [-2.007, 2.007, 1.419], [-6.02, 6.02, 1.419], [-6.02, 10.033, 1.419], [-2.007, 8.027, 2.838], [2.007, 4.013, 2.838], [-2.007, 4.013, 2.838], [-6.02, 8.027, 2.838], [-10.033, 8.027, 2.838], [0.0, 4.013, 4.257], [-8.027, 8.027, 4.257], [4.013, 4.013, 4.257], [-4.013, 4.013, 4.257], [-4.013, 8.027, 4.257], [-0.01, 6.027, 5.69], [-8.074, 10.03, 5.675], [0.01, 1.998, 5.69], [-3.97, 6.023, 5.671], [-8.028, 6.02, 5.652], [-5.991, 6.085, 7.022], [-6.052, 9.965, 7.024], [-2.007, 2.0, 7.081], [-1.997, 6.013, 7.159], [-10.049, 10.032, 7.167], [-6.083, 4.136, 8.442], [-9.979, 7.896, 8.456], [-1.958, 3.947, 8.571], [1.953, 4.07, 8.579], [-6.02, 8.026, 8.556], [-7.986, 11.88, 9.854], [-4.066, 4.141, 9.836], [-4.015, 8.474, 9.96], [-8.024, 7.579, 9.966], [-0.009, 4.016, 10.159], [-3.435, 6.218, 11.078], [0.832, 1.782, 11.169], [-8.639, 9.811, 11.128], [-0.873, 6.243, 11.176], [-3.808, 5.899, 12.949], [0.601, 1.368, 13.03], [-8.242, 10.198, 12.989], [-0.636, 6.648, 13.024], [-5.938, 8.054, 13.08], [-6.897, 4.936, 13.162], [1.595, 4.46, 13.085], [-1.56, 3.553, 13.091], [-9.093, 7.081, 13.108], [-7.201, 6.822, 13.788], [-4.098, 7.721, 14.062], [0.222, 3.135, 14.221], [-2.799, 2.275, 13.841], [-6.323, 9.919, 13.98], [3.342, 3.98, 13.834], [-4.952, 4.586, 14.049], [-9.656, 8.865, 14.264], [-2.071, 5.298, 14.16], [-2.309, 7.148, 15.291], [2.12, 2.815, 15.296], [-5.807, 6.157, 15.373], [-7.754, 8.349, 15.275], [-4.843, 9.302, 15.433], [-0.136, 4.99, 15.28], [-1.23, 1.691, 15.342], [-3.438, 3.816, 15.329], [-11.139, 7.451, 15.314], [-8.4, 10.084, 16.615], [-9.238, 7.201, 16.447], [1.455, 4.39, 16.687], [0.679, 1.334, 16.384], [-0.75, 6.479, 16.665], [-1.618, 3.646, 16.396], [-7.056, 4.677, 16.587], [-3.821, 5.773, 16.376], [-6.209, 7.952, 16.704], [-6.577, 9.938, 17.716], [-7.582, 6.471, 17.824], [3.368, 4.031, 17.701], [-9.842, 8.75, 17.882], [-2.839, 2.301, 17.71], [-0.016, 2.919, 17.776], [-5.061, 4.407, 17.664], [-2.233, 5.208, 17.83], [-4.477, 7.358, 17.845], [1.9, 2.679, 18.849], [-11.163, 7.512, 19.191], [-0.251, 4.834, 18.814], [-1.278, 1.627, 19.113], [-2.605, 7.154, 18.878], [-3.506, 3.863, 19.14], [-5.055, 9.195, 19.039], [-5.764, 5.856, 19.118], [-7.864, 8.384, 18.848], [-8.561, 10.018, 20.255], [-9.184, 7.062, 20.234], [1.308, 4.273, 20.271], [0.55, 1.453, 20.19], [-0.998, 6.433, 20.184], [-1.527, 3.542, 20.151], [-7.283, 4.718, 20.284], [-3.831, 5.79, 20.235], [-6.248, 7.7, 20.239], [-0.042, 2.973, 21.664], [3.241, 3.96, 21.376], [-2.155, 5.08, 21.538], [-3.074, 2.244, 21.231], [-4.444, 7.534, 21.62], [-5.274, 4.308, 21.274], [-6.673, 9.698, 21.254], [-7.452, 6.551, 21.635], [-10.014, 8.645, 21.446]]}}, {"contact_face": "(111)", "contact_strains_percent": [1.5, -5.2], "area_angstrom2": 96.6, "formula": "Ge96N72Ta60", "electron_barrier_eV": 0.39, "hole_barrier_eV": 0.27, "interface_energy_J_per_m2": 1.02, "k_mesh": [4, 4, 1], "largest_force_eV_per_angstrom": 0.132, "relaxation_settled": true, "thickest_mixed_layer_angstrom": 0.0, "contact_atoms": 132, "contact_atoms_over_3.6_angstrom_from_the_semiconductors": 92, "structure_from_the_learned_potential": {"lattice_angstrom": [[4.013, 8.027, 0.0], [-8.027, 8.027, 0.0], [3.099, -3.515, 37.582]], "species": ["N", "N", "N", "N", "N", "N", "N", "N", "N", "N", "N", "N", "Ta", "Ta", "Ta", "Ta", "Ta", "Ta", "Ta", "Ta", "Ta", "Ta", "Ta", "Ta", "N", "N", "N", "N", "N", "N", "N", "N", "N", "N", "N", "N", "Ge", "Ge", "Ge", "Ge", "Ge", "Ge", "Ge", "Ge", "Ge", "Ge", "Ge", "Ge", "Ge", "Ge", "Ge", "Ge", "Ge", "Ge", "Ge", "Ge", "Ge", "Ge", "Ge", "Ge", "Ge", "Ge", "Ge", "Ge", "Ge", "Ge", "Ge", "Ge", "Ge", "Ge", "Ge", "Ge", "Ge", "Ge", "Ge", "Ge", "Ge", "Ge", "Ge", "Ge", "Ge", "Ge", "Ge", "Ge", "Ge", "Ge", "Ge", "Ge", "Ge", "Ge", "Ge", "Ge", "Ge", "Ge", "Ge", "Ge", "Ge", "Ge", "Ge", "Ge", "Ge", "Ge", "Ge", "Ge", "Ge", "Ge", "Ge", "Ge", "Ge", "Ge", "Ge", "Ge", "Ge", "Ge", "Ge", "Ge", "Ge", "Ge", "Ge", "Ge", "Ge", "Ge", "Ge", "Ge", "Ge", "Ge", "Ge", "Ge", "Ge", "Ge", "Ge", "Ge", "N", "N", "N", "N", "N", "N", "N", "N", "N", "N", "N", "N", "Ta", "Ta", "Ta", "Ta", "Ta", "Ta", "Ta", "Ta", "Ta", "Ta", "Ta", "Ta", "N", "N", "N", "N", "N", "N", "N", "N", "N", "N", "N", "N", "Ta", "Ta", "Ta", "Ta", "Ta", "Ta", "Ta", "Ta", "Ta", "Ta", "Ta", "Ta", "N", "N", "N", "N", "N", "N", "N", "N", "N", "N", "N", "N", "Ta", "Ta", "Ta", "Ta", "Ta", "Ta", "Ta", "Ta", "Ta", "Ta", "Ta", "Ta", "N", "N", "N", "N", "N", "N", "N", "N", "N", "N", "N", "N", "Ta", "Ta", "Ta", "Ta", "Ta", "Ta", "Ta", "Ta", "Ta", "Ta", "Ta", "Ta"], "cartesian_positions_angstrom": [[-5.694, 11.474, -15.721], [-2.863, 11.673, -15.58], [-0.883, 3.684, -15.631], [1.855, 8.864, -15.58], [-7.037, 8.81, -15.658], [-4.393, 14.255, -15.677], [-1.026, 8.801, -15.676], [0.326, 11.557, -15.677], [0.565, 6.3, -15.557], [-2.343, 6.223, -15.635], [-5.557, 6.302, -15.49], [-4.149, 8.976, -15.485], [0.739, 4.404, -14.43], [-0.643, 1.823, -14.429], [-4.415, 12.45, -14.278], [-1.27, 12.465, -14.329], [0.324, 9.846, -14.296], [-5.743, 9.879, -14.227], [-2.556, 9.868, -14.299], [-2.352, 4.476, -14.184], [-1.048, 7.199, -14.151], [-4.048, 7.194, -14.226], [-7.027, 7.15, -14.088], [1.967, 7.174, -14.13], [2.169, 5.399, -13.317], [-2.158, 2.735, -13.358], [3.488, 8.087, -13.296], [0.49, 8.068, -13.235], [-5.542, 8.064, -13.229], [-2.518, 8.071, -13.259], [-0.763, 5.397, -13.168], [-3.846, 5.452, -13.081], [-4.149, 10.701, -13.128], [-2.984, 13.419, -13.107], [0.747, 2.674, -13.11], [-1.047, 10.724, -13.047], [-0.13, 5.259, -11.318], [-3.74, 13.316, -11.256], [0.104, 2.768, -11.293], [-0.255, 10.788, -11.247], [-4.026, 10.827, -11.23], [-3.976, 5.254, -11.192], [2.051, 5.973, -10.181], [1.956, 10.076, -10.175], [-2.006, 5.887, -9.895], [-6.0, 10.191, -9.918], [-5.906, 5.969, -9.851], [-2.114, 10.099, -9.861], [2.011, 8.027, -8.764], [-5.994, 8.088, -8.614], [-2.018, 7.992, -8.604], [-2.011, 3.9, -8.475], [2.021, 4.132, -8.475], [-2.003, 12.045, -8.353], [3.991, 8.046, -7.217], [0.034, 8.012, -7.211], [-4.01, 8.032, -7.133], [0.004, 4.015, -7.076], [0.031, 12.001, -7.016], [-4.036, 12.087, -7.015], [0.004, 1.991, -5.7], [-0.002, 6.038, -5.699], [0.006, 9.975, -5.677], [-4.009, 6.027, -5.676], [-4.016, 10.034, -5.675], [-4.016, 14.113, -5.678], [-6.02, 6.02, -4.257], [-6.02, 10.033, -4.257], [2.007, 6.02, -4.257], [-2.007, 2.007, -4.257], [-2.007, 6.02, -4.257], [-2.007, 10.033, -4.257], [-6.02, 8.027, -2.838], [-6.02, 12.04, -2.838], [2.007, 8.027, -2.838], [-2.007, 4.013, -2.838], [-2.007, 8.027, -2.838], [-2.007, 12.04, -2.838], [-4.013, 4.013, -1.419], [-4.013, 8.027, -1.419], [-4.013, 12.04, -1.419], [-8.027, 8.027, -1.419], [0.0, 4.013, -1.419], [0.0, 8.027, -1.419], [-4.013, 6.02, 0.0], [-4.013, 10.033, 0.0], [-4.013, 14.047, 0.0], [0.0, 2.007, 0.0], [0.0, 6.02, 0.0], [0.0, 10.033, 0.0], [-2.007, 2.007, 1.419], [-2.007, 6.02, 1.419], [-2.007, 10.033, 1.419], [-6.02, 6.02, 1.419], [-6.02, 10.033, 1.419], [2.007, 6.02, 1.419], [-2.007, 4.013, 2.838], [-2.007, 8.027, 2.838], [-2.007, 12.04, 2.838], [-6.02, 8.027, 2.838], [-6.02, 12.04, 2.838], [2.007, 8.027, 2.838], [-8.027, 8.027, 4.257], [0.0, 4.013, 4.257], [0.0, 8.027, 4.257], [-4.013, 4.013, 4.257], [-4.013, 8.027, 4.257], [-4.013, 12.04, 4.257], [-0.004, 2.006, 5.653], [0.026, 6.015, 5.762], [0.023, 10.016, 5.62], [-4.017, 6.018, 5.709], [-4.044, 10.049, 5.619], [-4.045, 14.049, 5.758], [-2.012, 10.032, 6.951], [2.0, 9.919, 7.064], [-6.023, 10.145, 7.061], [-2.024, 5.961, 7.176], [-6.015, 6.058, 7.171], [2.006, 6.018, 7.318], [-2.025, 3.866, 8.497], [-2.121, 8.07, 8.43], [-1.899, 11.985, 8.446], [-6.022, 8.156, 8.475], [-5.971, 12.003, 8.748], [1.966, 8.065, 8.754], [-4.052, 8.793, 9.768], [0.015, 11.244, 9.807], [-3.76, 11.286, 9.823], [-0.271, 8.754, 9.829], [-0.107, 3.26, 9.871], [0.125, 0.767, 9.893], [-2.965, 11.356, 11.632], [-1.032, 8.652, 11.685], [-0.756, 3.35, 11.693], [0.133, 11.375, 11.707], [-4.182, 8.603, 11.658], [-7.268, 8.654, 11.743], [-5.513, 5.978, 11.845], [-4.506, 14.01, 11.812], [-2.491, 5.987, 11.819], [0.519, 5.965, 11.875], [1.837, 8.652, 11.894], [-5.874, 11.309, 11.94], [2.039, 6.879, 12.707], [-1.006, 6.902, 12.67], [-3.989, 6.874, 12.82], [-2.968, 14.892, 12.73], [-4.358, 12.232, 12.861], [-1.458, 12.208, 12.874], [-5.678, 9.561, 12.785], [-2.297, 4.173, 12.816], [-2.751, 9.603, 12.914], [0.639, 4.197, 13.013], [0.393, 9.625, 12.864], [-0.745, 1.618, 13.01], [-3.89, 5.074, 14.069], [-5.686, 7.815, 14.227], [-2.472, 7.742, 14.088], [-4.337, 10.542, 14.259], [-2.992, 13.262, 14.25], [3.444, 7.75, 14.135], [0.374, 7.826, 14.253], [-0.993, 5.234, 14.243], [2.15, 5.192, 14.158], [0.877, 2.337, 14.219], [-1.158, 10.419, 14.156], [-2.332, 2.568, 14.311], [-7.297, 8.73, 15.569], [-5.377, 5.993, 15.435], [0.085, 11.52, 15.521], [1.962, 8.759, 15.428], [-4.599, 14.159, 15.565], [-2.705, 11.388, 15.378], [-1.264, 8.757, 15.505], [0.611, 5.996, 15.469], [-5.931, 11.506, 15.526], [-4.052, 8.699, 15.356], [-2.607, 6.102, 15.5], [-0.709, 3.366, 15.408], [-5.635, 9.62, 16.62], [-4.161, 7.124, 16.879], [-2.284, 4.252, 16.693], [-0.813, 1.747, 16.912], [-2.936, 14.912, 16.715], [-1.484, 12.394, 16.932], [0.352, 9.629, 16.639], [1.844, 7.125, 16.884], [-4.283, 12.273, 16.67], [-2.825, 9.76, 16.862], [-0.964, 6.917, 16.68], [0.53, 4.375, 16.933], [3.499, 7.9, 18.026], [-3.08, 13.293, 18.173], [-1.178, 10.527, 18.028], [0.261, 8.016, 18.142], [2.172, 5.256, 18.003], [-4.415, 10.657, 18.134], [-2.503, 7.904, 18.017], [-1.072, 5.302, 18.166], [0.83, 2.522, 18.028], [-5.759, 8.025, 18.126], [-3.851, 5.263, 17.99], [-2.428, 2.616, 18.155], [-7.328, 8.954, 19.536], [-5.461, 6.177, 19.229], [0.042, 11.664, 19.461], [1.906, 8.791, 19.308], [-4.659, 14.32, 19.498], [-2.76, 11.421, 19.29], [-1.268, 8.924, 19.535], [0.576, 6.16, 19.256], [-6.012, 11.665, 19.461], [-4.119, 8.785, 19.255], [-2.644, 6.275, 19.493], [-0.778, 3.432, 19.265], [1.798, 7.172, 20.8], [-4.342, 12.428, 20.589], [-2.876, 9.792, 20.74], [-0.996, 7.038, 20.649], [0.443, 4.525, 20.736], [-5.659, 9.821, 20.595], [-4.218, 7.164, 20.761], [-2.329, 4.417, 20.667], [-0.881, 1.852, 20.795], [-3.011, 15.092, 20.633], [-1.528, 12.569, 20.688], [0.349, 9.823, 20.648]]}, "structure_relaxed_in_r2scan": {"lattice_angstrom": [[4.013, 8.027, 0.0], [-8.027, 8.027, 0.0], [3.123, -3.52, 37.386]], "species": ["N", "N", "N", "N", "N", "N", "N", "N", "N", "N", "N", "N", "Ta", "Ta", "Ta", "Ta", "Ta", "Ta", "Ta", "Ta", "Ta", "Ta", "Ta", "Ta", "N", "N", "N", "N", "N", "N", "N", "N", "N", "N", "N", "N", "Ge", "Ge", "Ge", "Ge", "Ge", "Ge", "Ge", "Ge", "Ge", "Ge", "Ge", "Ge", "Ge", "Ge", "Ge", "Ge", "Ge", "Ge", "Ge", "Ge", "Ge", "Ge", "Ge", "Ge", "Ge", "Ge", "Ge", "Ge", "Ge", "Ge", "Ge", "Ge", "Ge", "Ge", "Ge", "Ge", "Ge", "Ge", "Ge", "Ge", "Ge", "Ge", "Ge", "Ge", "Ge", "Ge", "Ge", "Ge", "Ge", "Ge", "Ge", "Ge", "Ge", "Ge", "Ge", "Ge", "Ge", "Ge", "Ge", "Ge", "Ge", "Ge", "Ge", "Ge", "Ge", "Ge", "Ge", "Ge", "Ge", "Ge", "Ge", "Ge", "Ge", "Ge", "Ge", "Ge", "Ge", "Ge", "Ge", "Ge", "Ge", "Ge", "Ge", "Ge", "Ge", "Ge", "Ge", "Ge", "Ge", "Ge", "Ge", "Ge", "Ge", "Ge", "Ge", "Ge", "N", "N", "N", "N", "N", "N", "N", "N", "N", "N", "N", "N", "Ta", "Ta", "Ta", "Ta", "Ta", "Ta", "Ta", "Ta", "Ta", "Ta", "Ta", "Ta", "N", "N", "N", "N", "N", "N", "N", "N", "N", "N", "N", "N", "Ta", "Ta", "Ta", "Ta", "Ta", "Ta", "Ta", "Ta", "Ta", "Ta", "Ta", "Ta", "N", "N", "N", "N", "N", "N", "N", "N", "N", "N", "N", "N", "Ta", "Ta", "Ta", "Ta", "Ta", "Ta", "Ta", "Ta", "Ta", "Ta", "Ta", "Ta", "N", "N", "N", "N", "N", "N", "N", "N", "N", "N", "N", "N", "Ta", "Ta", "Ta", "Ta", "Ta", "Ta", "Ta", "Ta", "Ta", "Ta", "Ta", "Ta"], "cartesian_positions_angstrom": [[-5.738, 11.54, -15.679], [-2.937, 11.707, -15.549], [-0.936, 3.752, -15.511], [1.811, 8.804, -15.44], [-7.102, 8.827, -15.532], [-4.428, 14.299, -15.534], [-1.052, 8.827, -15.585], [0.263, 11.605, -15.533], [0.529, 6.288, -15.471], [-2.413, 6.204, -15.515], [-5.553, 6.332, -15.284], [-4.181, 8.946, -15.292], [0.704, 4.367, -14.342], [-0.744, 1.848, -14.387], [-4.431, 12.431, -14.235], [-1.369, 12.427, -14.228], [0.279, 9.838, -14.21], [-5.771, 9.964, -14.156], [-2.596, 9.937, -14.204], [-2.344, 4.5, -14.06], [-1.146, 7.256, -14.107], [-4.178, 7.265, -13.979], [-7.136, 7.149, -13.951], [1.882, 7.166, -13.966], [2.116, 5.369, -13.242], [-2.22, 2.764, -13.222], [3.413, 8.088, -13.177], [0.43, 8.072, -13.116], [-5.647, 8.097, -13.058], [-2.568, 8.071, -13.132], [-0.798, 5.417, -13.073], [-3.896, 5.44, -13.021], [-4.199, 10.716, -13.018], [-3.042, 13.425, -12.972], [0.688, 2.661, -13.049], [-1.038, 10.73, -12.939], [-0.132, 5.248, -11.251], [-3.778, 13.266, -11.158], [0.081, 2.752, -11.234], [-0.239, 10.774, -11.178], [-4.04, 10.802, -11.127], [-3.986, 5.222, -11.109], [2.033, 5.973, -10.16], [1.953, 10.057, -10.148], [-2.013, 5.92, -9.873], [-6.023, 10.144, -9.882], [-5.93, 5.974, -9.827], [-2.101, 10.08, -9.825], [2.003, 8.016, -8.718], [-6.006, 8.068, -8.554], [-2.027, 7.995, -8.547], [-2.019, 3.911, -8.462], [2.01, 4.11, -8.458], [-2.006, 12.039, -8.327], [3.981, 8.043, -7.184], [0.029, 8.008, -7.181], [-4.018, 8.03, -7.101], [-0.005, 4.012, -7.068], [0.028, 11.998, -7.006], [-4.043, 12.084, -7.011], [0.002, 1.991, -5.689], [-0.004, 6.033, -5.688], [0.007, 9.975, -5.666], [-4.011, 6.024, -5.665], [-4.017, 10.035, -5.666], [-4.021, 14.106, -5.668], [-6.02, 6.02, -4.257], [-6.02, 10.033, -4.257], [2.007, 6.02, -4.257], [-2.007, 2.007, -4.257], [-2.007, 6.02, -4.257], [-2.007, 10.033, -4.257], [-6.02, 8.027, -2.838], [-6.02, 12.04, -2.838], [2.007, 8.027, -2.838], [-2.007, 4.013, -2.838], [-2.007, 8.027, -2.838], [-2.007, 12.04, -2.838], [-4.013, 4.013, -1.419], [-4.013, 8.027, -1.419], [-4.013, 12.04, -1.419], [-8.027, 8.027, -1.419], [0.0, 4.013, -1.419], [0.0, 8.027, -1.419], [-4.013, 6.02, 0.0], [-4.013, 10.033, 0.0], [-4.013, 14.047, 0.0], [0.0, 2.007, 0.0], [0.0, 6.02, 0.0], [0.0, 10.033, 0.0], [-2.007, 2.007, 1.419], [-2.007, 6.02, 1.419], [-2.007, 10.033, 1.419], [-6.02, 6.02, 1.419], [-6.02, 10.033, 1.419], [2.007, 6.02, 1.419], [-2.007, 4.013, 2.838], [-2.007, 8.027, 2.838], [-2.007, 12.04, 2.838], [-6.02, 8.027, 2.838], [-6.02, 12.04, 2.838], [2.007, 8.027, 2.838], [-8.027, 8.027, 4.257], [0.0, 4.013, 4.257], [0.0, 8.027, 4.257], [-4.013, 4.013, 4.257], [-4.013, 8.027, 4.257], [-4.013, 12.04, 4.257], [0.001, 2.008, 5.651], [0.031, 6.016, 5.737], [0.027, 10.016, 5.619], [-4.012, 6.018, 5.684], [-4.045, 10.051, 5.615], [-4.045, 14.05, 5.736], [-2.011, 10.037, 6.926], [2.007, 9.94, 7.049], [-6.019, 10.133, 7.051], [-2.016, 5.977, 7.122], [-6.01, 6.051, 7.117], [2.007, 6.03, 7.28], [-2.004, 3.91, 8.466], [-2.096, 8.064, 8.405], [-1.92, 12.003, 8.412], [-6.021, 8.12, 8.45], [-5.971, 12.021, 8.726], [1.983, 8.066, 8.739], [-4.044, 8.82, 9.674], [0.022, 11.271, 9.702], [-3.78, 11.298, 9.761], [-0.238, 8.805, 9.731], [-0.083, 3.265, 9.814], [0.134, 0.77, 9.836], [-2.977, 11.345, 11.526], [-0.982, 8.64, 11.542], [-0.704, 3.351, 11.623], [0.167, 11.348, 11.594], [-4.142, 8.585, 11.576], [-7.238, 8.624, 11.657], [-5.471, 5.961, 11.718], [-4.458, 13.996, 11.697], [-2.401, 5.942, 11.64], [0.585, 5.946, 11.752], [1.887, 8.67, 11.818], [-5.829, 11.274, 11.801], [2.113, 6.871, 12.547], [-0.909, 6.895, 12.513], [-3.863, 6.788, 12.574], [-2.881, 14.822, 12.669], [-4.319, 12.216, 12.786], [-1.428, 12.127, 12.779], [-5.658, 9.535, 12.654], [-2.27, 4.074, 12.73], [-2.687, 9.615, 12.817], [0.728, 4.166, 12.959], [0.406, 9.628, 12.806], [-0.71, 1.643, 12.917], [-3.864, 5.08, 13.873], [-5.644, 7.834, 14.092], [-2.464, 7.678, 13.875], [-4.305, 10.491, 14.13], [-2.977, 13.241, 14.147], [3.465, 7.753, 14.049], [0.4, 7.767, 14.104], [-0.945, 5.209, 14.111], [2.184, 5.234, 14.016], [0.918, 2.266, 14.092], [-1.097, 10.359, 14.108], [-2.307, 2.502, 14.248], [-7.272, 8.746, 15.528], [-5.328, 6.004, 15.278], [0.111, 11.571, 15.398], [1.948, 8.702, 15.355], [-4.632, 14.145, 15.47], [-2.662, 11.404, 15.243], [-1.305, 8.649, 15.37], [0.677, 5.99, 15.386], [-5.929, 11.498, 15.372], [-3.999, 8.646, 15.253], [-2.583, 6.062, 15.356], [-0.68, 3.34, 15.273], [-5.594, 9.614, 16.53], [-4.144, 7.062, 16.792], [-2.27, 4.242, 16.576], [-0.79, 1.74, 16.804], [-2.927, 14.903, 16.549], [-1.457, 12.4, 16.795], [0.307, 9.628, 16.493], [1.853, 7.095, 16.838], [-4.283, 12.258, 16.555], [-2.776, 9.746, 16.722], [-0.958, 6.907, 16.565], [0.53, 4.353, 16.795], [3.522, 7.911, 17.924], [-3.086, 13.326, 18.034], [-1.138, 10.496, 17.939], [0.228, 8.047, 18.022], [2.177, 5.225, 17.928], [-4.436, 10.63, 18.036], [-2.477, 7.917, 17.948], [-1.101, 5.314, 18.026], [0.862, 2.535, 17.949], [-5.79, 7.991, 18.009], [-3.826, 5.235, 17.92], [-2.449, 2.596, 18.02], [-7.358, 8.939, 19.428], [-5.46, 6.176, 19.171], [0.043, 11.656, 19.378], [1.87, 8.792, 19.23], [-4.655, 14.317, 19.408], [-2.764, 11.453, 19.114], [-1.217, 8.913, 19.469], [0.545, 6.151, 19.172], [-6.009, 11.669, 19.411], [-4.136, 8.777, 19.159], [-2.652, 6.264, 19.396], [-0.786, 3.48, 19.158], [1.756, 7.15, 20.725], [-4.301, 12.425, 20.488], [-2.857, 9.85, 20.6], [-1.025, 6.967, 20.575], [0.405, 4.516, 20.684], [-5.68, 9.802, 20.436], [-4.246, 7.179, 20.694], [-2.351, 4.432, 20.615], [-0.932, 1.89, 20.682], [-3.02, 15.085, 20.592], [-1.588, 12.555, 20.57], [0.39, 9.909, 20.581]]}}, {"contact_face": "(311)", "contact_strains_percent": [5.4, -4.7], "area_angstrom2": 48.3, "formula": "Ge46N30Ta25", "electron_barrier_eV": 0.83, "hole_barrier_eV": -0.18, "interface_energy_J_per_m2": 0.65, "k_mesh": [6, 4, 1], "largest_force_eV_per_angstrom": 0.158, "relaxation_settled": true, "thickest_mixed_layer_angstrom": 0.0, "contact_atoms": 55, "contact_atoms_over_3.6_angstrom_from_the_semiconductors": 39, "structure_from_the_learned_potential": {"lattice_angstrom": [[4.013, 4.013, 0.0], [-8.027, 4.013, 0.0], [-3.008, 1.082, 35.422]], "species": ["Ta", "Ta", "Ta", "N", "N", "N", "Ta", "Ta", "N", "Ta", "N", "N", "Ta", "N", "N", "N", "Ta", "Ge", "Ge", "Ge", "Ge", "Ge", "Ge", "Ge", "Ge", "Ge", "Ge", "Ge", "Ge", "Ge", "Ge", "Ge", "Ge", "Ge", "Ge", "Ge", "Ge", "Ge", "Ge", "Ge", "Ge", "Ge", "Ge", "Ge", "Ge", "Ge", "Ge", "Ge", "Ge", "Ge", "Ge", "Ge", "Ge", "Ge", "Ge", "Ge", "Ge", "Ge", "Ge", "Ge", "Ge", "Ge", "Ge", "Ta", "N", "N", "N", "Ta", "N", "N", "Ta", "N", "Ta", "Ta", "N", "N", "N", "Ta", "Ta", "Ta", "N", "N", "N", "Ta", "Ta", "Ta", "N", "N", "N", "Ta", "Ta", "Ta", "N", "N", "N", "Ta", "Ta", "Ta", "N", "N", "N"], "cartesian_positions_angstrom": [[2.098, 4.789, -15.797], [-3.41, 7.469, -15.702], [-0.695, 6.072, -15.724], [-0.08, 4.082, -15.257], [-2.804, 5.439, -15.214], [2.512, 2.79, -15.079], [-4.785, 5.012, -14.159], [-2.037, 3.71, -14.212], [-1.295, 1.825, -14.029], [0.677, 2.591, -13.908], [-6.759, 4.471, -13.903], [-4.04, 2.918, -13.822], [3.373, 4.022, -13.259], [-4.382, 5.963, -12.599], [1.238, 3.956, -12.636], [-1.511, 4.52, -12.61], [0.057, 5.518, -12.328], [0.01, 1.398, -11.094], [-3.981, 6.589, -10.895], [-1.672, 6.091, -10.098], [-2.208, 1.992, -10.118], [1.963, 1.99, -9.723], [-1.995, 4.024, -8.679], [1.901, 4.103, -8.498], [-5.906, 3.938, -8.453], [4.007, 4.006, -7.144], [-0.078, 4.014, -7.1], [-3.914, 4.038, -7.089], [-4.01, 6.039, -5.678], [-0.004, 1.995, -5.694], [0.004, 6.028, -5.683], [-2.007, 2.007, -4.257], [-2.007, 6.02, -4.257], [-6.02, 6.02, -4.257], [-2.007, 4.013, -2.838], [-6.02, 4.013, -2.838], [2.007, 4.013, -2.838], [0.0, 0.0, -1.419], [0.0, 4.013, -1.419], [-4.013, 4.013, -1.419], [0.0, 2.007, 0.0], [0.0, 6.02, 0.0], [-4.013, 6.02, 0.0], [-2.007, 6.02, 1.419], [2.007, 2.007, 1.419], [-2.007, 2.007, 1.419], [-6.02, 4.013, 2.838], [2.007, 4.013, 2.838], [-2.007, 4.013, 2.838], [0.0, 4.013, 4.257], [-4.013, 4.013, 4.257], [-8.027, 4.013, 4.257], [0.005, 6.028, 5.706], [-4.107, 6.008, 5.669], [0.08, 2.007, 5.675], [-2.115, 6.1, 7.034], [-1.906, 1.917, 7.064], [-6.028, 6.006, 7.252], [-1.959, 4.025, 8.296], [2.216, 4.03, 8.682], [-6.348, 3.945, 8.68], [-4.043, 3.444, 9.472], [0.001, 4.624, 9.653], [-0.033, 0.494, 10.9], [-6.512, 5.502, 11.244], [-1.248, 2.031, 11.21], [-3.654, 4.049, 11.184], [-3.388, 1.97, 11.829], [-4.022, 7.1, 12.389], [-1.275, 5.53, 12.493], [-0.711, 3.395, 12.492], [1.248, 4.192, 12.677], [2.064, 2.323, 12.838], [-3.259, 4.997, 12.752], [-2.53, 3.216, 13.696], [-5.239, 4.589, 13.809], [0.034, 1.952, 13.864], [-7.417, 3.961, 14.378], [-4.672, 2.58, 14.247], [-2.013, 1.221, 14.354], [-0.038, 4.727, 15.16], [-2.664, 6.024, 14.896], [2.557, 3.292, 15.077], [0.471, 2.762, 15.831], [-2.09, 4.119, 15.757], [-4.615, 5.47, 15.752], [-4.218, 3.397, 16.259], [-6.665, 4.866, 16.22], [-1.619, 2.072, 16.368], [0.362, 5.532, 17.144], [-2.311, 6.871, 16.95], [3.337, 4.236, 16.956], [-4.304, 6.283, 17.792], [1.292, 3.704, 17.68], [-1.663, 4.96, 17.744], [-3.633, 4.284, 18.222], [-6.398, 5.671, 18.249], [-0.846, 3.036, 18.289], [-0.345, 1.058, 19.033], [-2.857, 2.487, 18.974], [-5.699, 3.754, 18.944]]}, "structure_relaxed_in_r2scan": {"lattice_angstrom": [[4.013, 4.013, 0.0], [-8.027, 4.013, 0.0], [-3.132, 0.966, 35.384]], "species": ["Ta", "Ta", "Ta", "N", "N", "N", "Ta", "Ta", "N", "Ta", "N", "N", "Ta", "N", "N", "N", "Ta", "Ge", "Ge", "Ge", "Ge", "Ge", "Ge", "Ge", "Ge", "Ge", "Ge", "Ge", "Ge", "Ge", "Ge", "Ge", "Ge", "Ge", "Ge", "Ge", "Ge", "Ge", "Ge", "Ge", "Ge", "Ge", "Ge", "Ge", "Ge", "Ge", "Ge", "Ge", "Ge", "Ge", "Ge", "Ge", "Ge", "Ge", "Ge", "Ge", "Ge", "Ge", "Ge", "Ge", "Ge", "Ge", "Ge", "Ta", "N", "N", "N", "Ta", "N", "N", "Ta", "N", "Ta", "Ta", "N", "N", "N", "Ta", "Ta", "Ta", "N", "N", "N", "Ta", "Ta", "Ta", "N", "N", "N", "Ta", "Ta", "Ta", "N", "N", "N", "Ta", "Ta", "Ta", "N", "N", "N"], "cartesian_positions_angstrom": [[2.109, 4.822, -15.839], [-3.405, 7.539, -15.614], [-0.575, 6.079, -15.799], [-0.069, 4.092, -15.217], [-2.766, 5.501, -15.2], [2.456, 2.813, -15.081], [-4.688, 5.096, -14.136], [-2.075, 3.765, -14.192], [-1.262, 1.842, -14.086], [0.682, 2.646, -13.862], [-6.747, 4.59, -13.934], [-4.024, 2.952, -13.78], [3.389, 4.089, -13.216], [-4.349, 6.011, -12.572], [1.294, 4.014, -12.604], [-1.471, 4.478, -12.586], [0.061, 5.551, -12.296], [0.012, 1.408, -11.066], [-3.959, 6.606, -10.848], [-1.659, 6.072, -10.084], [-2.204, 1.967, -10.095], [1.965, 2.007, -9.716], [-1.995, 4.014, -8.655], [1.888, 4.098, -8.459], [-5.906, 3.946, -8.449], [4.004, 4.0, -7.14], [-0.086, 4.012, -7.069], [-3.92, 4.035, -7.077], [-4.01, 6.037, -5.673], [-0.002, 1.988, -5.685], [0.001, 6.028, -5.671], [-2.007, 2.007, -4.257], [-2.007, 6.02, -4.257], [-6.02, 6.02, -4.257], [-2.007, 4.013, -2.838], [-6.02, 4.013, -2.838], [2.007, 4.013, -2.838], [0.0, 0.0, -1.419], [0.0, 4.013, -1.419], [-4.013, 4.013, -1.419], [0.0, 2.007, 0.0], [0.0, 6.02, 0.0], [-4.013, 6.02, 0.0], [-2.007, 6.02, 1.419], [2.007, 2.007, 1.419], [-2.007, 2.007, 1.419], [-6.02, 4.013, 2.838], [2.007, 4.013, 2.838], [-2.007, 4.013, 2.838], [0.0, 4.013, 4.257], [-4.013, 4.013, 4.257], [-8.027, 4.013, 4.257], [0.006, 6.031, 5.706], [-4.103, 6.01, 5.664], [0.084, 2.007, 5.659], [-2.115, 6.093, 7.035], [-1.899, 1.923, 7.034], [-6.028, 6.024, 7.235], [-1.956, 4.012, 8.295], [2.207, 4.056, 8.671], [-6.362, 3.971, 8.67], [-4.063, 3.449, 9.426], [-0.005, 4.594, 9.661], [-0.047, 0.484, 10.873], [-6.594, 5.621, 11.233], [-1.314, 2.0, 11.148], [-3.687, 4.052, 11.144], [-3.39, 1.984, 11.79], [-4.02, 7.099, 12.347], [-1.267, 5.459, 12.518], [-0.682, 3.378, 12.394], [1.238, 4.223, 12.722], [2.103, 2.296, 12.843], [-3.35, 4.963, 12.722], [-2.454, 3.196, 13.605], [-5.269, 4.559, 13.805], [0.017, 1.97, 13.796], [-7.526, 3.974, 14.405], [-4.664, 2.559, 14.156], [-1.963, 1.174, 14.357], [-0.07, 4.761, 15.131], [-2.679, 6.037, 14.892], [2.478, 3.18, 15.051], [0.382, 2.797, 15.759], [-2.1, 4.029, 15.65], [-4.613, 5.407, 15.742], [-4.25, 3.355, 16.244], [-6.711, 4.868, 16.212], [-1.7, 1.974, 16.36], [0.223, 5.484, 17.142], [-2.368, 6.868, 16.989], [3.253, 4.115, 16.912], [-4.413, 6.168, 17.764], [1.2, 3.691, 17.673], [-1.836, 4.812, 17.656], [-3.801, 4.149, 18.276], [-6.539, 5.682, 18.231], [-0.934, 2.924, 18.214], [-0.431, 0.945, 19.018], [-2.93, 2.381, 18.927], [-5.782, 3.776, 18.996]]}}, {"contact_face": "(100)", "contact_strains_percent": [-3.8, -3.8], "area_angstrom2": 80.5, "formula": "Ge86N55Ta53", "electron_barrier_eV": 0.59, "hole_barrier_eV": 0.06, "interface_energy_J_per_m2": 1.22, "rough_electron_barriers_at_the_semiconductors_upper_and_lower_faces_from_the_field_in_its_middle_eV": [0.48, 0.7], "k_mesh": [4, 4, 1], "largest_force_eV_per_angstrom": 0.446, "relaxation_settled": false, "thickest_mixed_layer_angstrom": 0.0, "contact_atoms": 108, "contact_atoms_over_3.6_angstrom_from_the_semiconductors": 73, "structure_from_the_learned_potential": {"lattice_angstrom": [[4.013, 8.027, 0.0], [-8.027, 4.013, 0.0], [3.814, 1.284, 39.853]], "species": ["N", "N", "N", "N", "Ta", "Ta", "Ta", "Ta", "Ta", "Ta", "Ta", "Ta", "Ta", "N", "N", "N", "N", "N", "Ta", "N", "N", "Ta", "N", "N", "N", "N", "N", "N", "N", "Ta", "Ta", "Ta", "Ta", "Ta", "Ta", "Ge", "Ge", "Ge", "Ge", "Ge", "Ge", "Ge", "Ge", "Ge", "Ge", "Ge", "Ge", "Ge", "Ge", "Ge", "Ge", "Ge", "Ge", "Ge", "Ge", "Ge", "Ge", "Ge", "Ge", "Ge", "Ge", "Ge", "Ge", "Ge", "Ge", "Ge", "Ge", "Ge", "Ge", "Ge", "Ge", "Ge", "Ge", "Ge", "Ge", "Ge", "Ge", "Ge", "Ge", "Ge", "Ge", "Ge", "Ge", "Ge", "Ge", "Ge", "Ge", "Ge", "Ge", "Ge", "Ge", "Ge", "Ge", "Ge", "Ge", "Ge", "Ge", "Ge", "Ge", "Ge", "Ge", "Ge", "Ge", "Ge", "Ge", "Ge", "Ge", "Ge", "Ge", "Ge", "Ge", "Ge", "Ge", "Ge", "Ge", "Ge", "Ge", "Ge", "Ge", "Ge", "Ge", "N", "Ta", "Ta", "Ta", "Ta", "Ta", "Ta", "Ta", "Ta", "N", "Ta", "N", "N", "N", "N", "N", "N", "N", "N", "N", "N", "N", "N", "N", "N", "Ta", "Ta", "Ta", "Ta", "Ta", "Ta", "Ta", "Ta", "Ta", "N", "N", "N", "N", "N", "N", "N", "N", "N", "N", "N", "N", "Ta", "Ta", "Ta", "Ta", "Ta", "Ta", "Ta", "Ta", "Ta", "N", "N", "N", "N", "N", "N", "N", "N", "N", "Ta", "Ta", "Ta", "Ta", "Ta", "Ta", "Ta", "Ta", "Ta"], "cartesian_positions_angstrom": [[-0.541, 2.015, -17.669], [-1.915, 6.066, -17.54], [0.854, 4.579, -17.469], [-4.591, 7.391, -17.349], [-1.233, 4.037, -17.65], [-2.51, 1.335, -17.664], [-5.182, 9.443, -17.663], [0.111, 6.631, -17.576], [-6.538, 6.524, -17.702], [-2.589, 8.093, -17.649], [-7.859, 4.001, -17.711], [-3.931, 5.34, -17.536], [-5.31, 2.677, -17.531], [-3.245, 3.32, -17.403], [-0.514, 8.672, -17.352], [2.116, 7.388, -17.285], [-5.893, 4.623, -16.967], [-3.254, 10.057, -16.974], [0.701, 4.712, -15.352], [0.05, 0.114, -15.545], [0.14, 6.645, -15.392], [-4.494, 7.282, -15.248], [-1.179, 3.878, -15.428], [-6.608, 6.599, -15.354], [-3.902, 5.372, -15.332], [-5.296, 9.417, -15.39], [-2.581, 8.035, -15.358], [-2.434, 1.39, -15.421], [-1.212, 10.614, -15.249], [-3.159, 3.434, -15.18], [-0.672, 8.562, -15.228], [2.133, 7.428, -14.889], [-3.316, 10.056, -14.927], [-5.942, 4.614, -14.836], [-0.491, 1.991, -14.62], [-3.927, 11.83, -12.951], [0.837, 4.217, -12.716], [-4.604, 7.99, -12.642], [-4.033, 4.022, -12.76], [0.337, 8.055, -12.798], [-0.048, 2.086, -11.656], [0.008, 10.034, -11.388], [-4.036, 10.006, -11.279], [-4.001, 6.0, -11.351], [0.044, 6.103, -11.354], [-1.975, 2.076, -10.031], [-6.083, 5.957, -10.046], [-1.973, 9.962, -9.936], [-1.984, 6.042, -9.958], [1.984, 6.1, -9.859], [-6.043, 3.985, -8.562], [2.047, 8.125, -8.515], [1.986, 3.984, -8.577], [-1.975, 4.035, -8.548], [-1.997, 8.003, -8.49], [-4.014, 4.019, -7.146], [-4.038, 8.003, -7.118], [0.026, 8.056, -7.096], [0.019, 0.006, -7.086], [0.013, 4.019, -7.105], [-0.001, 10.058, -5.681], [-4.016, 6.007, -5.686], [-4.02, 10.022, -5.687], [0.006, 2.015, -5.674], [0.01, 6.032, -5.684], [2.007, 6.02, -4.257], [-2.007, 2.007, -4.257], [-2.007, 6.02, -4.257], [-2.007, 10.033, -4.257], [-6.02, 6.02, -4.257], [2.007, 8.027, -2.838], [-2.007, 4.013, -2.838], [-2.007, 8.027, -2.838], [-6.02, 4.013, -2.838], [-6.02, 8.027, -2.838], [-4.013, 8.027, -1.419], [0.0, 0.0, -1.419], [0.0, 4.013, -1.419], [0.0, 8.027, -1.419], [-4.013, 4.013, -1.419], [-4.013, 10.033, 0.0], [0.0, 2.007, 0.0], [0.0, 6.02, 0.0], [0.0, 10.033, 0.0], [-4.013, 6.02, 0.0], [-2.007, 6.02, 1.419], [-2.007, 10.033, 1.419], [-6.02, 6.02, 1.419], [2.007, 6.02, 1.419], [-2.007, 2.007, 1.419], [-2.007, 8.027, 2.838], [-6.02, 4.013, 2.838], [-6.02, 8.027, 2.838], [2.007, 8.027, 2.838], [-2.007, 4.013, 2.838], [0.0, 4.013, 4.257], [0.0, 8.027, 4.257], [-4.013, 4.013, 4.257], [-4.013, 8.027, 4.257], [0.0, 0.0, 4.257], [-0.034, 6.008, 5.716], [0.098, 10.043, 5.652], [-4.091, 6.033, 5.716], [-4.022, 10.023, 5.674], [-0.014, 2.002, 5.675], [-1.93, 10.089, 6.959], [-6.117, 6.008, 7.171], [2.004, 5.972, 7.138], [-1.95, 1.994, 7.173], [-2.087, 5.986, 7.143], [-1.86, 8.117, 8.355], [1.791, 3.986, 8.641], [-6.027, 3.954, 8.518], [2.094, 7.958, 8.556], [-2.036, 4.008, 8.628], [-3.949, 11.568, 10.003], [0.055, 8.063, 9.939], [-4.074, 3.772, 10.046], [-3.129, 9.131, 10.153], [-0.182, 4.446, 10.206], [-4.973, 7.378, 10.638], [-0.036, 9.92, 10.744], [-0.19, 6.51, 12.188], [2.45, 5.177, 12.773], [-1.5, 10.511, 12.29], [-4.244, 5.23, 12.357], [1.138, 2.592, 12.346], [-2.929, 7.874, 12.485], [1.081, 9.211, 12.372], [-1.503, 3.901, 12.604], [-0.899, 1.846, 12.602], [3.825, 7.892, 12.633], [-6.207, 4.555, 12.721], [-2.196, 5.914, 12.85], [1.761, 7.187, 12.841], [-3.525, 3.282, 12.941], [-0.927, 8.445, 12.878], [-3.555, 9.887, 12.943], [0.474, 4.605, 13.006], [-4.844, 7.164, 13.178], [-1.508, 10.581, 14.425], [-1.556, 3.892, 14.762], [1.096, 2.502, 14.45], [-4.172, 5.19, 14.925], [1.126, 9.266, 14.448], [3.785, 7.881, 14.843], [-3.584, 3.146, 15.217], [-6.193, 4.538, 14.987], [-0.896, 1.88, 14.959], [-0.843, 8.622, 15.061], [-2.186, 5.884, 15.151], [-3.451, 9.914, 15.099], [0.494, 4.435, 15.224], [-4.99, 7.154, 15.298], [1.726, 7.316, 15.16], [-0.201, 6.507, 14.933], [-2.915, 7.849, 14.977], [2.489, 5.265, 14.961], [0.566, 4.675, 17.506], [-4.808, 7.338, 17.693], [-2.211, 5.959, 17.492], [-0.815, 1.852, 17.984], [-6.248, 4.586, 18.041], [-3.506, 3.283, 17.704], [1.926, 7.288, 17.55], [-3.541, 10.025, 17.987], [-0.829, 8.672, 17.973], [3.929, 7.995, 17.105], [-1.533, 10.65, 17.467], [1.204, 9.292, 17.45], [2.591, 5.32, 17.24], [-2.773, 8.08, 17.234], [-0.179, 6.707, 17.23], [1.139, 2.559, 17.473], [-4.272, 5.252, 17.303], [-1.452, 3.855, 17.21], [1.171, 2.684, 19.786], [-4.16, 5.311, 19.571], [-1.447, 3.97, 19.321], [3.792, 7.994, 20.042], [-1.46, 10.612, 19.828], [1.187, 9.283, 19.775], [2.473, 5.278, 19.813], [-2.844, 7.983, 19.81], [-0.134, 6.598, 19.357], [-3.498, 10.017, 20.124], [-0.811, 8.564, 20.133], [1.752, 7.251, 20.115], [-4.825, 7.285, 19.98], [-2.116, 5.936, 19.866], [0.392, 4.672, 20.19], [-6.167, 4.619, 20.158], [-3.435, 3.322, 19.934], [-0.834, 2.021, 20.138]]}, "structure_relaxed_in_r2scan": {"lattice_angstrom": [[4.013, 8.027, 0.0], [-8.027, 4.013, 0.0], [4.017, 1.614, 39.969]], "species": ["N", "N", "N", "N", "Ta", "Ta", "Ta", "Ta", "Ta", "Ta", "Ta", "Ta", "Ta", "N", "N", "N", "N", "N", "Ta", "N", "N", "Ta", "N", "N", "N", "N", "N", "N", "N", "Ta", "Ta", "Ta", "Ta", "Ta", "Ta", "Ge", "Ge", "Ge", "Ge", "Ge", "Ge", "Ge", "Ge", "Ge", "Ge", "Ge", "Ge", "Ge", "Ge", "Ge", "Ge", "Ge", "Ge", "Ge", "Ge", "Ge", "Ge", "Ge", "Ge", "Ge", "Ge", "Ge", "Ge", "Ge", "Ge", "Ge", "Ge", "Ge", "Ge", "Ge", "Ge", "Ge", "Ge", "Ge", "Ge", "Ge", "Ge", "Ge", "Ge", "Ge", "Ge", "Ge", "Ge", "Ge", "Ge", "Ge", "Ge", "Ge", "Ge", "Ge", "Ge", "Ge", "Ge", "Ge", "Ge", "Ge", "Ge", "Ge", "Ge", "Ge", "Ge", "Ge", "Ge", "Ge", "Ge", "Ge", "Ge", "Ge", "Ge", "Ge", "Ge", "Ge", "Ge", "Ge", "Ge", "Ge", "Ge", "Ge", "Ge", "Ge", "Ge", "N", "Ta", "Ta", "Ta", "Ta", "Ta", "Ta", "Ta", "Ta", "N", "Ta", "N", "N", "N", "N", "N", "N", "N", "N", "N", "N", "N", "N", "N", "N", "Ta", "Ta", "Ta", "Ta", "Ta", "Ta", "Ta", "Ta", "Ta", "N", "N", "N", "N", "N", "N", "N", "N", "N", "N", "N", "N", "Ta", "Ta", "Ta", "Ta", "Ta", "Ta", "Ta", "Ta", "Ta", "N", "N", "N", "N", "N", "N", "N", "N", "N", "Ta", "Ta", "Ta", "Ta", "Ta", "Ta", "Ta", "Ta", "Ta"], "cartesian_positions_angstrom": [[-0.621, 1.99, -17.605], [-2.026, 6.025, -17.465], [0.874, 4.471, -17.482], [-4.666, 7.318, -17.384], [-1.26, 4.041, -17.375], [-2.556, 1.205, -17.647], [-5.218, 9.423, -17.642], [-0.026, 6.47, -17.451], [-6.598, 6.404, -17.701], [-2.65, 8.073, -17.592], [-7.914, 3.947, -17.574], [-3.976, 5.247, -17.514], [-5.394, 2.658, -17.546], [-3.278, 3.209, -17.441], [-0.585, 8.624, -17.411], [2.014, 7.291, -17.428], [-5.938, 4.571, -16.893], [-3.3, 10.006, -16.928], [0.611, 4.617, -15.333], [-0.036, 0.058, -15.46], [0.161, 6.618, -15.319], [-4.503, 7.233, -15.24], [-1.234, 3.781, -15.218], [-6.649, 6.541, -15.201], [-3.954, 5.308, -15.293], [-5.317, 9.395, -15.39], [-2.612, 7.992, -15.281], [-2.481, 1.285, -15.338], [-1.249, 10.53, -15.246], [-3.215, 3.39, -15.215], [-0.684, 8.465, -15.219], [2.124, 7.368, -14.719], [-3.332, 9.992, -14.848], [-6.01, 4.572, -14.758], [-0.521, 1.888, -14.408], [-3.919, 11.772, -12.872], [0.84, 4.242, -12.671], [-4.625, 8.039, -12.636], [-4.151, 3.957, -12.768], [0.252, 8.07, -12.741], [-0.03, 2.149, -11.586], [0.007, 10.039, -11.331], [-4.036, 9.999, -11.195], [-4.006, 5.98, -11.399], [0.034, 6.118, -11.318], [-1.975, 2.087, -9.981], [-6.064, 5.943, -10.035], [-1.966, 9.95, -9.882], [-2.006, 6.019, -9.95], [1.968, 6.089, -9.82], [-6.042, 3.984, -8.536], [2.045, 8.121, -8.491], [1.98, 3.967, -8.563], [-1.988, 4.038, -8.509], [-2.004, 7.977, -8.474], [-4.021, 4.015, -7.119], [-4.04, 7.997, -7.108], [0.017, 8.046, -7.086], [0.017, 0.008, -7.069], [0.011, 4.017, -7.091], [-0.005, 10.048, -5.674], [-4.018, 6.007, -5.677], [-4.022, 10.017, -5.684], [0.005, 2.016, -5.666], [0.013, 6.029, -5.677], [2.007, 6.02, -4.257], [-2.007, 2.007, -4.257], [-2.007, 6.02, -4.257], [-2.007, 10.033, -4.257], [-6.02, 6.02, -4.257], [2.007, 8.027, -2.838], [-2.007, 4.013, -2.838], [-2.007, 8.027, -2.838], [-6.02, 4.013, -2.838], [-6.02, 8.027, -2.838], [-4.013, 8.027, -1.419], [0.0, 0.0, -1.419], [0.0, 4.013, -1.419], [0.0, 8.027, -1.419], [-4.013, 4.013, -1.419], [-4.013, 10.033, 0.0], [0.0, 2.007, 0.0], [0.0, 6.02, 0.0], [0.0, 10.033, 0.0], [-4.013, 6.02, 0.0], [-2.007, 6.02, 1.419], [-2.007, 10.033, 1.419], [-6.02, 6.02, 1.419], [2.007, 6.02, 1.419], [-2.007, 2.007, 1.419], [-2.007, 8.027, 2.838], [-6.02, 4.013, 2.838], [-6.02, 8.027, 2.838], [2.007, 8.027, 2.838], [-2.007, 4.013, 2.838], [0.0, 4.013, 4.257], [0.0, 8.027, 4.257], [-4.013, 4.013, 4.257], [-4.013, 8.027, 4.257], [0.0, 0.0, 4.257], [-0.043, 6.011, 5.712], [0.102, 10.049, 5.659], [-4.023, 6.023, 5.7], [-4.015, 10.032, 5.652], [-0.029, 1.995, 5.655], [-1.939, 10.067, 6.952], [-6.079, 5.991, 7.064], [2.006, 6.012, 7.091], [-1.942, 2.038, 7.188], [-2.06, 5.981, 7.209], [-1.952, 8.139, 8.418], [1.863, 3.971, 8.485], [-5.985, 3.959, 8.452], [2.034, 7.993, 8.532], [-1.87, 4.022, 8.743], [-3.961, 11.657, 9.906], [0.002, 8.152, 9.958], [-4.04, 3.823, 9.99], [-3.243, 9.243, 10.219], [0.204, 4.53, 10.302], [-4.866, 7.23, 10.453], [-0.016, 9.99, 10.73], [-0.062, 6.621, 12.201], [2.58, 5.288, 12.335], [-1.424, 10.61, 12.27], [-4.154, 5.374, 12.333], [1.233, 2.718, 12.36], [-2.797, 8.0, 12.491], [1.222, 9.337, 12.327], [-1.393, 4.028, 12.441], [-0.788, 1.944, 12.528], [3.939, 7.981, 12.487], [-6.126, 4.658, 12.66], [-2.071, 6.036, 12.692], [1.895, 7.276, 12.782], [-3.378, 3.358, 12.793], [-0.806, 8.548, 12.91], [-3.492, 9.98, 12.95], [0.676, 4.756, 13.005], [-4.759, 7.427, 13.072], [-1.396, 10.706, 14.404], [-1.377, 4.002, 14.485], [1.217, 2.633, 14.452], [-4.076, 5.32, 14.448], [1.277, 9.377, 14.438], [3.945, 8.062, 14.716], [-3.426, 3.322, 15.026], [-6.049, 4.666, 15.018], [-0.755, 2.019, 15.044], [-0.689, 8.768, 15.12], [-2.139, 5.91, 15.222], [-3.342, 10.086, 15.136], [0.572, 4.59, 15.246], [-4.81, 7.241, 15.241], [1.917, 7.426, 15.102], [-0.097, 6.65, 15.048], [-2.756, 7.978, 15.055], [2.609, 5.35, 15.09], [0.722, 4.854, 17.509], [-4.671, 7.565, 17.636], [-1.988, 6.218, 17.478], [-0.655, 2.086, 18.078], [-6.08, 4.794, 18.068], [-3.364, 3.423, 17.972], [2.109, 7.524, 18.103], [-3.364, 10.244, 18.145], [-0.66, 8.899, 18.088], [4.019, 8.19, 17.274], [-1.348, 10.873, 17.482], [1.365, 9.509, 17.473], [2.744, 5.642, 17.24], [-2.615, 8.313, 17.29], [0.072, 6.945, 17.302], [1.304, 2.752, 17.433], [-4.051, 5.419, 17.367], [-1.357, 4.079, 17.353], [1.375, 2.947, 19.912], [-3.933, 5.56, 19.466], [-1.268, 4.223, 19.447], [4.016, 8.255, 20.286], [-1.291, 10.828, 19.99], [1.374, 9.532, 20.041], [2.696, 5.515, 20.28], [-2.697, 8.216, 19.936], [-0.013, 6.805, 19.477], [-3.31, 10.271, 20.303], [-0.655, 8.763, 20.26], [1.872, 7.502, 20.243], [-4.616, 7.422, 20.198], [-1.966, 6.157, 20.03], [0.562, 4.934, 20.357], [-5.89, 4.89, 20.252], [-3.29, 3.566, 20.132], [-0.64, 2.326, 20.284]]}}], "notes_on_the_results": {"notes": ["the relaxation of cell 4 stopped before it had settled, so those values aren't a fully relaxed interface's", "at this strain the contact's ideal crystal is unstable, and distorts in the cell as it does in the bulk; the interface energy is rough, since a thin film needn't distort just as that bulk does, and each 0.03 eV an atom between them is worth about 0.3 J/m², or 35% of the interface energy", "at hole barriers under 0.02 eV the Fermi level is inside r²SCAN's own valence band, whose holes may hold the barrier up", "the search could add or remove atoms at the chemical potentials given, as if from a reservoir, and the interface energy includes what that gained; had the two crystals been their only source, with pure elements left over, the same cells would give 1.58 J/m², or less if those elements reacted in turn"]}, "run_times": ["structure search with the learned potential PET-MAD, 7 runs (101 to 228 atoms): 495 to 1,173 s each on 16 vCPUs (AMD EPYC, Intel Xeon).", "r²SCAN relaxation in our DFT code, 4 runs (101 to 228 atoms): 310 to 1,214 s each on 16 vCPUs (AMD EPYC).", "r²SCAN single point in our DFT code (187 atoms): 776 s on 60 vCPUs (Intel Xeon).", "r²SCAN single point in our DFT code, 2 runs (194 to 228 atoms): 276 to 387 s each on 60 vCPUs (AMD EPYC).", "r²SCAN single point in our DFT code (101 atoms): 279 s on 16 vCPUs (Intel Xeon).", "r²SCAN single points of the bulk references in our DFT code (2 atoms): 4 s on 16 vCPUs (AMD EPYC).", "relaxation of the strained bulk contact with the learned potential PET-MAD, 4 runs (2 atoms): 14 to 19 s each on 4 vCPUs (AMD EPYC).", "relaxations of a shaken bulk supercell with the learned potential PET-MAD, 4 runs (48 to 96 atoms): 57 to 161 s each on 16 vCPUs (AMD EPYC).", "r²SCAN relaxation of a bulk supercell of the contact in our DFT code, 4 runs (48 to 96 atoms): 157 to 336 s each on 16 vCPUs (AMD EPYC, Intel Xeon).", "r²SCAN single point of a bulk supercell of the contact in our DFT code, 8 runs (48 to 96 atoms): 34 to 322 s each on 16 vCPUs (Intel Xeon)."]}